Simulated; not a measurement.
{"formula": "Ag3InBr8", "space_group": "C2/m", "property": "Bader charges", "method": {"name": "r²SCAN+rVV10, with Bader's analysis of the density", "program": "our DFT code", "known_error": "In our tests on over 100 crystals, our DFT code's and VASP's mean charges of an element differed by 0.01 e in the median, and by about 0.3 e at most, in perchlorates, where our DFT code's match a calculation with all the electrons."}, "notes": ["Sites are numbered by element in the order of the structure's list, and are given only where an element's atoms differ by 0.05 e or more.", "A Bader charge is not an oxidation state: in a salt it's usually smaller, and in an alloy it also counts how the atoms share the space.", "Our own script averages the atoms' charges, and gives any maximum of the density on a bond between two like atoms of a non-metal or metalloid to those atoms.", "Electrons between the atoms, as in an electride, count as an atom's unless the density has a maximum there.", "The remaining notes are on the crystal's structure and ground state.", "Without a U, r²SCAN+rVV10 can turn an insulating oxide or halide with moments into a metal.", "r²SCAN+rVV10 can give a metal moments that are too large, or that the real one lacks, and can choose the wrong order."], "caution": "The crystal's structure or ground state is in some doubt; see the notes after the results.", "structure": {"cell": {"a": 13.655, "b": 7.628, "c": 7.336, "beta": 119.37}, "sites": [["Ag", "2a", 0, 0, 0], ["Ag", "4f", 0.25, 0.25, 0.5], ["In", "2b", 0, 0.5, 0], ["Br", "4i", 0.2532, 0, 0.2588], ["Br", "4i", 0.2662, 0, 0.7798], ["Br", "8j", 0.0065, 0.2523, 0.7511]], "relaxed_in": "r²SCAN+rVV10", "starting_structure": "a calculated one from the Alexandria database"}, "values": {"mean_charges_e": {"Ag": 0.62, "In": 1.52, "Br": -0.42}, "charges_of_unlike_sites_e": {"Br1": -0.37, "Br2": -0.41, "Br3": -0.45}, "mean_basin_volumes_Å3": {"Ag": 18.5, "In": 15.2, "Br": 32.7}}, "ground_state": {"method": "r²SCAN+rVV10", "program": "our DFT code", "energy_above_hull_meV_per_atom": 17, "magnetic_order": "antiferromagnetic", "kind_of_order_is_decided_in_this_method": false}, "notes_on_the_results": {"notes": ["The remaining notes are on the crystal's structure and ground state.", "The magnetic order is undecided, since the lowest states are too close to rank with confidence."]}, "run_times": {"this_property": ["Our DFT code, r²SCAN+rVV10 single point with Bader charges (24 atoms, 160 k-points, spin-polarised): 2.2 min on 16 vCPUs (Intel Xeon)."]}}